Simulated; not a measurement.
{"material": "amorphous SiO₂/largely crystalline HfO₂ with an oxide layer of 50% Li and 50% U", "family": "dipole layers between amorphous silica and largely crystalline hafnia", "design": {"dopant": "Li", "codopant": "U", "share": 50}, "added_cations_1e14_per_cm2": {"Li": 3.63, "U": 3.63}, "method": "Learned potentials made this structure. NEP89 quenched the two films, and PET-MAD relaxed them, and then, with every mass set to 25 u, melted the middle of the stack at 5000 K, held it at 3200 K for 4.5 ps, cooled it to 1400 K in 9 ps and then to 100 K, and relaxed it. r²SCAN at 500 eV (PAW, Γ point, dipole correction) then relaxed it for up to 12 steps, towards 0.12 eV/Å. Atoms tagged 0 stayed where the potentials put them, and those tagged 2 moved as one body. The undoped stacks' and crystalline oxides' values were calculated beforehand in the DFT code, with the same PAW files. A threshold shift is the vacuum step of a blank, which is the same stack with a layer of HfO₂, less this stack's.", "check_against_measurements": "This method missed its check: for six elements, differences between mean shifts were 0.32 V off, where 0.25 was allowed and predicting no change gives 0.44. That supports a large change's direction, and not its size. The other quantities are unchecked. No measured shift was compared for Li. No measured shift was compared for U.", "limits": "There is no silicon channel, gate metal or fixed charge, and the layer was put at the interface by hand. The potentials have no explicit long-range electrostatics. PET-MAD's energies favour large dipoles more than r²SCAN's do, so it probably exaggerates differences between layers. The slab's free faces can set its gap. The melt's height is fixed by an assumed volume for each oxide, which the added thickness mostly repeats.", "note": "This is one small glass. Its step scatters from glass to glass by 0.6 to 1.2 V, depending on the layer, so only the mean of many is a prediction. A state's shares are as the DFT code divides it among the atoms, and another division would give other shares.", "zero_of_the_shifts": "The blank only adds HfO₂ to HfO₂, which should shift nothing, yet its vacuum step lies 0.26 ± 0.05 V from that of the stack with no layer, for an unknown cause. So the zero of these shifts is unsure by about that much, and those from the blank were mostly more negative than the measured ones.", "threshold_shift_of_all_cells_V": {"mean": -0.603, "standard_error": 0.077, "cells": 122, "mean_from_the_stack_with_no_layer": -0.338}, "r2SCAN": {"vacuum_step_hafnia_less_silica_eV": -0.004, "slab_gap_eV": 1.019, "highest_filled_state_shares": {"Si": 0.0, "O": 0.95, "Hf": 0.05, "U": 0.0, "Li": 0.0}, "lowest_empty_state_shares": {"Si": 0.0, "O": 0.1, "Hf": 0.0, "U": 0.89, "Li": 0.0}, "threshold_shift_V": -2.018, "largest_force_left_eV_per_angstrom": 0.101, "dopants": {"Li": {"effective_coordination_number": 3.2, "oxygen_bond_angstrom": 1.943, "share_of_its_oxygens_on_Si": 0.57, "share_of_its_oxygens_on_Hf": 0.43}, "U": {"effective_coordination_number": 4.51, "oxygen_bond_angstrom": 2.026, "share_of_its_oxygens_on_Si": 0.3, "share_of_its_oxygens_on_Hf": 0.6}}, "Si_O_Si_bridges": 41, "oxygens_on_one_Si": 15, "O_O_bonds": 0}, "structure_from_the_learned_potentials": {"cell_angstrom": [10.5, 10.5, 29.0], "elements": "Si O Si O Si O Si Si O O O Si O Si O O O Si O O O O Si O Si O O O O Si O O O O O O Si Si Si Si Si O O O O O Si O O O O O O O O O Si O O O Si Si O O O Si O Si O O Si Si O O Hf Hf O O Hf O Hf O O O O Hf Hf O Hf O Hf O O Hf O O O O O Hf O Hf O O O O Hf O O O O Hf O O Hf O O Hf Hf O O Hf O Hf Hf O Hf O O O Hf O O O Hf O O O O O O Hf Hf O U Li O O O O O U O O U Li Li O O U O O Li O O O", "tags": "0101000011111101111111011001100100101110100001111000001000010100110100101212211221211221122211122111212111112212111122111222121212212212221212221111111111111111111111", "positions_angstrom": [[3.743, 9.258, 7.323], [0.815, 2.025, 11.04], [0.996, 9.025, 6.482], [1.965, 5.327, 19.102], [5.669, 6.847, 7.489], [3.729, 0.395, 7.536], [1.188, 6.043, 6.162], [9.689, 3.949, 5.931], [5.842, 2.071, 10.984], [4.48, 8.356, 20.161], [8.43, 5.285, 13.605], [8.755, 1.387, 9.361], [1.37, 8.16, 10.676], [10.319, 3.272, 10.925], [6.398, 7.084, 8.914], [3.973, 5.598, 14.847], [1.783, 4.793, 13.912], [7.467, 6.293, 12.812], [0.249, 4.594, 9.999], [8.7, 0.253, 10.469], [7.429, 6.047, 11.185], [8.903, 3.038, 14.895], [3.985, 4.706, 6.284], [7.438, 3.041, 12.735], [2.084, 1.02, 11.043], [5.349, 4.508, 5.358], [6.988, 3.467, 7.191], [8.979, 2.786, 10.114], [9.957, 3.656, 12.427], [10.188, 5.199, 8.596], [9.614, 4.097, 7.558], [9.854, 9.324, 12.34], [8.946, 6.193, 8.881], [3.477, 3.138, 6.522], [5.938, 6.002, 13.404], [4.702, 2.614, 8.604], [5.986, 2.428, 12.601], [6.593, 10.128, 13.675], [4.589, 2.849, 10.201], [4.295, 1.884, 7.219], [8.725, 3.702, 13.472], [2.595, 9.152, 6.174], [4.532, 5.652, 7.534], [8.241, 4.316, 5.225], [0.747, 9.041, 8.092], [3.352, 1.978, 10.77], [5.563, 5.822, 15.078], [8.318, 8.288, 10.292], [2.293, 4.537, 11.532], [8.18, 1.117, 6.187], [0.695, 7.567, 5.815], [9.844, 1.242, 8.196], [0.072, 10.287, 5.993], [0.232, 5.026, 5.344], [1.849, 0.095, 9.752], [2.716, 5.594, 5.758], [6.854, 4.629, 6.04], [5.634, 1.477, 6.407], [7.288, 1.22, 8.598], [4.738, 3.335, 13.08], [9.772, 1.103, 6.545], [8.544, 9.429, 11.418], [5.046, 8.304, 6.986], [3.22, 8.6, 8.716], [7.964, 7.736, 13.241], [7.763, 6.86, 9.804], [6.85, 6.189, 6.55], [1.761, 9.036, 9.378], [0.929, 5.877, 7.773], [10.278, 2.436, 5.747], [1.581, 10.466, 15.727], [7.044, 1.832, 7.102], [4.125, 1.373, 20.055], [3.141, 3.083, 21.762], [3.007, 3.369, 19.59], [1.892, 6.575, 23.348], [5.995, 4.83, 23.772], [9.259, 2.781, 17.89], [8.363, 10.005, 19.595], [0.745, 4.826, 23.775], [1.892, 3.077, 23.348], [9.542, 1.298, 20.078], [8.39, 3.077, 21.762], [6.334, 4.561, 15.69], [2.345, 0.021, 12.312], [9.804, 8.325, 22.244], [7.142, 3.078, 23.349], [9.482, 4.475, 20.036], [7.702, 3.294, 16.479], [0.748, 8.326, 23.769], [4.554, 8.329, 22.244], [5.669, 10.079, 21.959], [7.305, 8.747, 18.435], [8.238, 2.881, 19.702], [4.48, 10.224, 17.848], [0.747, 1.328, 23.771], [8.389, 6.581, 21.762], [6.987, 1.066, 19.534], [1.143, 7.1, 16.688], [3.389, 6.712, 19.578], [3.188, 4.831, 23.72], [3.313, 9.994, 19.623], [0.418, 6.574, 21.959], [2.957, 6.976, 12.304], [2.018, 8.196, 19.586], [5.926, 7.149, 15.928], [5.523, 1.587, 18.18], [4.33, 4.904, 20.098], [0.42, 3.078, 21.958], [3.138, 10.077, 21.761], [9.77, 8.665, 20.144], [9.805, 4.826, 22.245], [0.865, 4.501, 16.476], [1.551, 0.216, 19.198], [1.591, 8.567, 12.814], [2.833, 8.061, 14.64], [8.439, 1.331, 23.72], [1.891, 10.076, 23.346], [0.446, 8.501, 18.433], [8.894, 7.846, 16.151], [7.04, 9.82, 12.062], [9.805, 1.328, 22.244], [5.996, 1.328, 23.774], [7.14, 6.578, 23.347], [0.275, 1.358, 18.187], [3.189, 8.328, 23.719], [0.041, 4.815, 18.327], [3.189, 1.33, 23.714], [3.774, 7.433, 17.536], [8.436, 4.829, 23.717], [4.554, 4.829, 22.245], [0.915, 1.282, 16.316], [8.44, 8.328, 23.72], [8.389, 10.079, 21.763], [9.354, 8.712, 14.38], [5.668, 3.078, 21.96], [3.139, 6.578, 21.762], [5.997, 8.331, 23.771], [6.755, 3.38, 18.478], [0.416, 10.077, 21.958], [3.136, 0.137, 15.245], [4.557, 1.328, 22.243], [7.143, 10.078, 23.349], [5.668, 6.58, 21.957], [3.753, 5.122, 12.526], [6.488, 0.388, 10.468], [0.679, 9.779, 14.542], [9.922, 6.77, 18.488], [6.541, 6.157, 18.689], [6.55, 1.662, 16.524], [1.866, 9.386, 16.936], [4.04, 8.807, 16.121], [7.976, 10.168, 14.469], [5.792, 1.054, 13.421], [7.773, 6.957, 17.561], [1.564, 6.179, 10.815], [3.873, 0.459, 13.616], [0.366, 7.304, 13.772], [4.142, 3.063, 18.043], [1.555, 5.965, 15.298], [8.636, 5.12, 17.105], [5.373, 9.338, 14.4], [5.447, 4.605, 18.514], [1.182, 2.991, 18.93], [9.67, 10.094, 17.992], [4.678, 4.386, 10.627]]}, "structure_after_r2SCAN": {"cell_angstrom": [10.5, 10.5, 29.0], "elements": "Si O Si O Si O Si Si O O O Si O Si O O O Si O O O O Si O Si O O O O Si O O O O O O Si Si Si Si Si O O O O O Si O O O O O O O O O Si O O O Si Si O O O Si O Si O O Si Si O O Hf Hf O O Hf O Hf O O O O Hf Hf O Hf O Hf O O Hf O O O O O Hf O Hf O O O O Hf O O O O Hf O O Hf O O Hf Hf O O Hf O Hf Hf O Hf O O O Hf O O O Hf O O O O O O Hf Hf O U Li O O O O O U O O U Li Li O O U O O Li O O O", "tags": "0101000011111101111111011001100100101110100001111000001000010100110100101212211221211221122211122111212111112212111122111222121212212212221212221111111111111111111111", "positions_angstrom": [[3.743, 9.258, 7.323], [0.77, 2.07, 11.038], [0.996, 9.025, 6.482], [1.911, 5.568, 18.872], [5.669, 6.847, 7.489], [3.729, 0.395, 7.536], [1.188, 6.043, 6.162], [9.689, 3.949, 5.931], [5.804, 2.163, 10.993], [4.404, 8.594, 19.97], [8.523, 5.548, 13.579], [8.752, 1.344, 9.372], [1.341, 8.304, 10.653], [10.247, 3.291, 10.902], [6.398, 7.084, 8.914], [4.019, 5.868, 14.66], [1.89, 4.953, 13.778], [7.558, 6.488, 12.7], [0.219, 4.583, 9.986], [8.677, 0.226, 10.481], [7.488, 6.068, 11.131], [8.797, 3.188, 14.784], [3.985, 4.706, 6.284], [7.334, 3.47, 12.621], [2.09, 1.144, 10.977], [5.349, 4.508, 5.358], [6.988, 3.467, 7.191], [8.926, 2.768, 10.108], [9.915, 3.771, 12.382], [10.188, 5.199, 8.596], [9.614, 4.097, 7.558], [9.957, 9.477, 12.274], [8.946, 6.193, 8.881], [3.477, 3.138, 6.522], [6.033, 6.307, 13.3], [4.702, 2.614, 8.604], [5.968, 2.673, 12.561], [6.613, 10.363, 13.636], [4.592, 2.956, 10.174], [4.295, 1.884, 7.219], [8.681, 3.936, 13.406], [2.595, 9.152, 6.174], [4.532, 5.652, 7.534], [8.241, 4.316, 5.225], [0.747, 9.041, 8.092], [3.288, 2.186, 10.731], [5.608, 6.089, 14.933], [8.296, 8.341, 10.244], [2.351, 4.827, 11.292], [8.18, 1.117, 6.187], [0.695, 7.567, 5.815], [9.844, 1.242, 8.196], [0.072, 10.287, 5.993], [0.232, 5.026, 5.344], [1.916, 0.197, 9.685], [2.716, 5.594, 5.758], [6.854, 4.629, 6.04], [5.634, 1.477, 6.407], [7.288, 1.22, 8.598], [4.651, 3.492, 13.041], [9.772, 1.103, 6.545], [8.513, 9.377, 11.494], [5.046, 8.304, 6.986], [3.22, 8.6, 8.716], [8.16, 7.976, 12.876], [7.779, 6.9, 9.766], [6.85, 6.189, 6.55], [1.776, 9.127, 9.351], [0.929, 5.877, 7.773], [10.278, 2.436, 5.747], [1.575, 10.726, 15.624], [7.044, 1.832, 7.102], [4.057, 1.614, 19.861], [3.069, 3.326, 21.584], [2.928, 3.599, 19.421], [1.82, 6.818, 23.17], [5.923, 5.072, 23.594], [9.163, 3.007, 17.722], [8.308, 10.253, 19.44], [0.674, 5.068, 23.596], [1.821, 3.32, 23.17], [9.474, 1.546, 19.899], [8.318, 3.319, 21.584], [6.297, 4.775, 15.514], [2.402, 0.176, 12.248], [9.732, 8.568, 22.066], [7.07, 3.32, 23.17], [9.408, 4.708, 19.842], [7.596, 3.484, 16.36], [0.676, 8.568, 23.59], [4.483, 8.572, 22.066], [5.598, 10.322, 21.78], [7.263, 8.933, 18.323], [8.156, 3.116, 19.549], [4.434, 10.43, 17.686], [0.676, 1.57, 23.593], [8.317, 6.823, 21.583], [6.924, 1.296, 19.361], [1.108, 7.289, 16.576], [3.334, 6.941, 19.426], [3.117, 5.074, 23.542], [3.214, 10.223, 19.482], [0.346, 6.816, 21.78], [2.917, 7.158, 12.289], [1.958, 8.432, 19.38], [5.954, 7.397, 15.804], [5.437, 1.835, 18.053], [4.247, 5.123, 19.916], [0.348, 3.32, 21.78], [3.067, 10.319, 21.582], [9.718, 8.918, 19.958], [9.733, 5.068, 22.067], [0.711, 4.763, 16.224], [1.478, 0.48, 19.035], [1.56, 8.788, 12.734], [2.845, 8.308, 14.598], [8.368, 1.574, 23.542], [1.819, 10.318, 23.167], [0.356, 8.724, 18.263], [8.947, 8.072, 16.067], [7.004, 9.97, 12.054], [9.733, 1.571, 22.066], [5.925, 1.57, 23.595], [7.069, 6.821, 23.169], [0.194, 1.602, 18.033], [3.118, 8.57, 23.54], [-0.018, 5.046, 18.173], [3.117, 1.572, 23.535], [3.73, 7.657, 17.34], [8.364, 5.071, 23.538], [4.483, 5.072, 22.067], [0.882, 1.541, 16.168], [8.368, 8.571, 23.542], [8.317, 10.322, 21.585], [9.42, 8.907, 14.359], [5.597, 3.321, 21.782], [3.068, 6.821, 21.583], [5.926, 8.573, 23.593], [6.647, 3.606, 18.331], [0.344, 10.319, 21.78], [3.124, 0.414, 15.139], [4.485, 1.57, 22.064], [7.071, 10.321, 23.171], [5.596, 6.822, 21.779], [3.72, 5.308, 12.431], [6.544, 0.494, 10.48], [0.68, 9.99, 14.456], [9.84, 6.989, 18.362], [6.348, 6.392, 18.473], [6.452, 1.861, 16.383], [1.847, 9.631, 16.814], [4.053, 9.088, 16.022], [8.0, 10.299, 14.418], [5.92, 1.339, 13.453], [7.71, 7.16, 17.464], [1.478, 6.408, 10.857], [3.889, 0.819, 13.546], [0.422, 7.453, 13.756], [4.041, 3.296, 17.854], [1.634, 6.171, 15.2], [8.512, 5.339, 17.009], [5.364, 9.596, 14.326], [5.322, 4.82, 18.318], [1.096, 3.254, 18.742], [9.6, 10.341, 17.813], [4.74, 4.495, 10.591]]}, "run_times": ["melt and quench of 2 cells with the learned potential PET-MAD, 64 runs (166 atoms): 2,204 to 5,526 s each on 4 vCPUs (AMD EPYC, Intel Xeon).", "r²SCAN relaxation, 127 runs (166 atoms): 460 to 5,782 s each on 16 vCPUs (AMD EPYC, Intel Xeon).", "HSE06 single point, 4 runs (166 atoms): 668 to 1,312 s each on 16 vCPUs (AMD EPYC, Intel Xeon)."]}